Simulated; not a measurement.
{"formula": "Ca2Au2Ga3", "space_group": "C2/m", "property": "electric field gradients and quadrupole couplings", "method": {"name": "r²SCAN", "program": "dft", "known_error": "These runs use's own PAW data, which differ from the ground state's."}, "notes": ["The gradients are for atoms at rest. Vzz is the tensor's principal value of largest size. A coupling is the size of eQVzz/h, for the isotope's tabulated quadrupole moment Q (Stone, IAEA, INDC(NDS)-0833, 2021). A site's number counts its element's sites in the structure's order.", "Spin–orbit coupling is left out, which can move the gradients at and beside Au. In our tests it moved some heavy elements' by next to nothing, and Bi's in Bi₂Se₃ by over half."], "caution": "Some of these results are doubtful; see the notes after them.", "values": {"sites": {"Ca": {"Vzz_1e21_V_per_m2": -1.29, "asymmetry": 0.8, "isotope": "43Ca", "quadrupole_coupling_size_MHz": 1.27, "highest_NQR_line_MHz": 0.254}, "Au": {"Vzz_1e21_V_per_m2": -9.2, "asymmetry": 0.54, "Vzz_axis": "along b", "isotope": "197Au", "quadrupole_coupling_size_MHz": 122, "highest_NQR_line_MHz": 63.7}, "Ga1": {"Vzz_1e21_V_per_m2": 0.94, "asymmetry": 0.41, "isotope": "69Ga", "quadrupole_coupling_size_MHz": 3.91, "highest_NQR_line_MHz": 2.01}, "Ga2": {"Vzz_1e21_V_per_m2": 3.51, "asymmetry": 0.62, "isotope": "69Ga", "quadrupole_coupling_size_MHz": 14.5, "highest_NQR_line_MHz": 7.71}}}, "structure": {"cell": {"a": 10.537, "b": 4.407, "c": 6.823, "beta": 114.81}, "sites": [["Ca", "4i", 0.3474, 0, 0.2244], ["Au", "4i", 0.3587, 0, 0.7622], ["Ga", "2a", 0, 0, 0], ["Ga", "4i", 0.1029, 0, 0.4328]], "relaxed_in": "r²SCAN", "starting_structure": "a calculated one from the Alexandria database"}, "ground_state": {"method": "r²SCAN", "program": "dft", "energy_above_hull_meV_per_atom": 97, "magnetic_order": "none"}, "notes_on_the_results": {"notes": ["By Löwdin's projections in the DFT code, Au's d orbitals hold 9.58 electrons, and dxy + dx²−y² − (dxz + dyz)/2 − dz² is +0.03, with z along the axis of Vzz. These counts move charge from anions to cations, so they compare only between sites with like neighbours, and to about 0.03 electron. A positive imbalance makes Vzz more positive, but uneven p orbitals, which aren't counted, often outweigh it.", "The gradient at Au is less sure than the known error says. Those of linear gold(I) were 11 to 38% too small, and those of square-planar gold(III) up to 1.9 mm/s off, most of all where the measured one is near zero.", "At Ca, Ga1 and Ga2, a coarser mesh of k-points may change the gradient by up to a quarter, or by 0.04 × 10²¹ V/m² where it is small.", "Where the asymmetry is near 1, Vzz's sign and axis say little."]}, "run_times": {"this_property": ["r²SCAN single point with electric field gradients (7 atoms, 2,800 k-points): 22 s on 16 vCPUs (Intel Xeon).", "r²SCAN single point with electric field gradients on a coarser k-mesh as a check (7 atoms, 1,470 k-points): 1.7 min on 4 vCPUs (Intel Xeon).", "r²SCAN single point (7 atoms, 672 k-points): 14 s on 16 vCPUs (Intel Xeon).", "Together these used 16 vCPU-minutes."]}}